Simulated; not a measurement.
{"formula": "CdZnS2", "space_group": "P-4m2", "property": "lattice thermal conductivity", "of": {"temperature_K": 300}, "method": {"name": "the phonons' Boltzmann equation with three-phonon, four-phonon and isotope scattering, and wave-like tunnelling between branches, on forces from r²SCAN", "program": "The DFT code, phono3py 4.13 and FourPhonon 1.3, with our own scripts for the force constants", "known_error": "In our test of r²SCAN near 300 K on 44 crystals that are bonded in three dimensions, it lay typically 13% above single crystals' measured values and 50% above polycrystals', and one in ten was off by a factor of 2."}, "notes": ["Cd and Zn are ordered here on sites with like surroundings, over which a real sample may mix them at random. The conductivity is the ordered model's. Scattering by disorder is left out, so the disordered alloy's may be several times lower, above all where it mixes unlike masses.", "The conductivity is a mean over directions, for the perfect lattice as it is at 0 K, whether or not that survives to this temperature.", "The force constants were fitted to the forces in 128 randomly displaced supercells, with Born charges found by perturbation theory with r²SCAN.", "The strongest bonds set the cubic forces' share, which says little of a loosely held atom.", "The carriers' medians are weighted by the heat that each mode carries, and that of the free path needn't be the product of the other two. These medians follow whichever modes still carry the heat, so more scattering can raise them.", "Branches are counted from the lowest at each wavevector.", "The phonons' mesh has 3,757 wavevectors, and a listed mode's share of the heat is that of all its equivalent wavevectors together. The modes nearest Γ also stand for the longer waves that the mesh misses, so their shares, and those of the lowest frequencies, depend on the mesh. The four-phonon rates are sampled at random, so the lifetime and share of a mode that is scattered mostly that way can be far off.", "The grains' walls are taken to scatter every phonon. The values by axis within one grain include tunnelling.", "Wavevectors q are in the reciprocal axes of the conventional cell.", "The remaining notes are on the crystal's structure and ground state.", "The gap in r²SCAN is typically 20 to 30% too narrow, by our tests."], "values": {"conductivity_W_per_m_K": 14, "conductivity_by_axis_W_per_m_K": {"a": 14, "b": 14, "c": 13}, "isotopically_pure_conductivity_W_per_m_K": 15, "conductivity_in_100_nm_grains_W_per_m_K": 6.2, "conductivity_by_axis_within_one_100_nm_grain_W_per_m_K": {"a": 6.8, "b": 6.8, "c": 4.9}, "frequency_below_which_heat_is_carried_in_100_nm_grains_cm-1": {"50%": 58, "90%": 123}, "percent_of_heat_by_the_lowest_three_branches_in_100_nm_grains": 72, "lattice_thermal_diffusivity_mm2_per_s": 8.3, "isochoric_heat_capacity_MJ_per_m3_K": 1.7, "heat_carriers": {"median_free_path_nm": 170, "median_speed_km_per_s": 2.2, "median_lifetime_ps": 74, "percent_of_heat_capacity_that_carries_half_the_heat": 1.2}, "frequency_below_which_heat_is_carried_cm-1": {"50%": 43, "90%": 83}, "percent_of_heat_by_frequency_cm-1": {"0 to 20": 12, "20 to 40": 34, "40 to 60": 28, "60 to 80": 15, "80 to 100": 5, "100 to 120": 2, "over 120": 5}, "percent_of_heat_by_branch": {"1": 27, "2": 34, "3": 25, "4": 6, "5": 7, "6": 1, "7 to 12": 1}, "modes_that_carry_the_most_heat": [{"branch": 3, "at": "q = (1/17, 0, 0)", "equivalent_wavevectors": 4, "frequency_cm-1": 24, "speed_km_per_s": 4.7, "lifetime_ps": 220, "percent_of_heat": 3.4}, {"branch": 3, "at": "q = (1/17, 0, 1/13)", "equivalent_wavevectors": 8, "frequency_cm-1": 35, "speed_km_per_s": 5.0, "lifetime_ps": 110, "percent_of_heat": 3.0}, {"branch": 3, "at": "q = (1/17, 1/17, 1/13)", "equivalent_wavevectors": 8, "frequency_cm-1": 38, "speed_km_per_s": 4.4, "lifetime_ps": 100, "percent_of_heat": 2.1}, {"branch": 3, "at": "q = (0, 0, 1/13)", "equivalent_wavevectors": 2, "frequency_cm-1": 21, "speed_km_per_s": 4.6, "lifetime_ps": 300, "percent_of_heat": 1.9}, {"branch": 1, "at": "q = (0, 0, 1/13)", "equivalent_wavevectors": 2, "frequency_cm-1": 12, "speed_km_per_s": 2.6, "lifetime_ps": 950, "percent_of_heat": 1.9}, {"branch": 2, "at": "q = (0, 0, 1/13)", "equivalent_wavevectors": 2, "frequency_cm-1": 12, "speed_km_per_s": 2.6, "lifetime_ps": 950, "percent_of_heat": 1.9}, {"branch": 3, "at": "q = (1/17, 1/17, 0)", "equivalent_wavevectors": 4, "frequency_cm-1": 30, "speed_km_per_s": 4.2, "lifetime_ps": 160, "percent_of_heat": 1.7}, {"branch": 2, "at": "q = (1/17, 0, 1/13)", "equivalent_wavevectors": 8, "frequency_cm-1": 14, "speed_km_per_s": 2.2, "lifetime_ps": 270, "percent_of_heat": 1.5}], "heat_capacity_weighted_anharmonic_linewidth_percent_of_frequency": 1.1, "cubic_forces_at_classical_thermal_displacements_percent_of_harmonic": 21, "four_phonon_percent_of_heat_carrying_phonons_scattering": 23, "tunnelling_percent_of_conductivity": 0}, "structure": {"cell": {"a": 3.955, "c": 5.705}, "sites": [["Cd", "1a", 0, 0, 0], ["Zn", "1c", 0.5, 0.5, 0.5], ["S", "2g", 0, 0.5, 0.276]], "relaxed_in": "r²SCAN", "starting_structure": "a calculated one from the Materials Project"}, "ground_state": {"method": "r²SCAN", "program": "dft", "energy_above_hull_meV_per_atom": 20, "magnetic_order": "none"}, "notes_on_the_results": {"notes": ["The conductivity would be 34% higher without four-phonon scattering, and 2% lower in the relaxation-time approximation.", "Our own correction for the longest sound waves, which phono3py's mesh samples poorly, gives 9% of the conductivity.", "By the fitted force constants, the lowest optical mode at Γ is 70 cm⁻¹, moving the atoms mostly perpendicular to c, with 46% of its kinetic energy on Zn, 39% on Cd and 15% on S; and the lowest mode of the waves that double the cell, at R, is 46 cm⁻¹, moving the atoms mostly perpendicular to c, with 85% of its kinetic energy on Cd and 15% on S. A mode can be low because its atoms are heavy, so these shares needn't show which atom is held most loosely.", "A separate calculation of its harmonic spectrum, by frozen waves, found no imaginary mode at its own wavevectors.", "The remaining notes are on the crystal's structure and ground state.", "Another structure of this formula, one built by analogy in space group I-42d, lies 12 meV per atom below the crystal."]}, "run_times": {"this_property": ["Drawing of randomly displaced supercells: 1 s on 4 vCPUs (AMD EPYC).", "r²SCAN single point, 124 runs: from 8 s (16 atoms, 2×2×2 k-mesh) to 33 s (28 atoms, 15 k-points) on 4 vCPUs (AMD EPYC), summing to 36 min.", "r²SCAN single point, 8 runs: from 8 s (28 atoms, 20 k-points) to 18 s (32 atoms, 3×3×3 k-mesh) on 16 vCPUs (AMD EPYC), summing to 1.8 min.", "r²SCAN DFPT permittivity and Born charges with their ground state (4 atoms, 150 k-points, 486-point k-mesh for the density and further k-points of its own for the field's response): 35 s on 4 vCPUs (Intel Xeon 6975P-C).", "phono3py and FourPhonon, phonon Boltzmann transport with three-phonon scattering and randomly sampled four-phonon processes, after a fit of force constants to given forces (4 atoms, 3,757 three-phonon q-points): 3.1 min on 16 vCPUs (AMD EPYC).", "Together these used 3.7 vCPU-hours."]}}